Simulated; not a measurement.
{"step": "CH2NHC* → CHNHC* + H*", "face": "Ir(111)", "about": "Part of a network of reactions for the thermal atomic layer deposition of Ir on itself. The slab was cut from the crystal at rev-vdW-DF2's lattice (a = 3.859 Å), and is 11.1 Å thick, with its lowest 67% of atoms held. In rev-vdW-DF2's tests of this slab with Cl, CO and an adatom, a finer k-mesh than the energies' moved an energy of adsorption by up to 0.02 eV (1.0%), a wider cell (where the site was the same) by 0.05 eV (2.3%), and more held layers by 0.06 eV (2.9%), where the percentages are of those energies' mean size.", "method": "Plane-wave PAW DFT in our DFT code. rev-vdW-DF2 made the structures and vibrations, from starts that learned potentials proposed, and r²SCAN+rVV10, optB88-vdW and RPBE are single points on those structures. optB88-vdW is close kin to rev-vdW-DF2, so their agreement shows little, and RPBE has no dispersion, so it binds large fragments too weakly. A star marks what is adsorbed. Each fragment is alone in its cell on a clean face, where a film that grows is crowded and rough. Energies are electronic, with no zero-point energy unless they say so. The slab is Ir96, with its lowest 64 atoms held, in a cell of 1.03 nm² by 27.5 Å, with a dipole correction. Its k-mesh is 2×2 shifted for structures and 3×3 shifted for energies, which are extrapolated from a Gaussian smearing of 0.2 eV. Each energy had a search for lower electronic states. rev-vdW-DF2's also tested for a magnet, and the other methods have spin only where it found one. Wavenumbers are with the slab held still, so by the reduced mass the stretch of a bond to one of its atoms is too low, by up to about half where that atom is much the lighter. Reactants and products are each at their lowest found, and apart, from runs that aren't among those timed here. Atoms count as bonded within 1.22 times the sum of their covalent radii plus 0.1 Å, and hollows of different stacking aren't told apart.", "search": "The learned potential PET-MAD began 18 scans and 40 guesses with the bonds half made, and refined the lowest, which it also tried at 24 other places. Another learned potential climbed from 32 copies of the lowest tops. DFT tried 3 of the lowest paths, and a lower one may exist. Moves between sites and conformers are taken to be faster than the step. One calculator jumped between all these structures, which is the likely cause of any warning on its trajectory's energy.", "known_errors": ["Against 15 barriers of small molecules on Ru, Rh, Ir and NiAl, derived from measurements (three are those of functionals that match molecular beams, one of them RPBE), the mean absolute error was 0.41 eV (46% of the mean size) in rev-vdW-DF2, 0.50 (55%) in r²SCAN+rVV10, 0.35 (39%) in optB88-vdW and 0.16 (18%) in RPBE. On average rev-vdW-DF2 put the 7 from the gas 0.56 eV (77%) too low, the 5 splittings on the surface 0.29 eV (31%) too low and the 3 recombinations 0.28 eV (22%) too high. In rev-vdW-DF2, 29 differences between them of over 0.2 eV (0.87 on average) were 58% off, and 86% had the right sign. So rev-vdW-DF2 missed our pass mark (0.2 eV and 25%, with differences under 50% off and 85% right in sign). RPBE met it. Trends between faces are barely tested. No measured case had a halogen, a precursor or a large ligand, or was on Mo or a silicide.", "A random 162 steps were searched again on PET-MAD alone, about three times as hard and from another seed. In rev-vdW-DF2 its top was over 0.1 eV lower (about 14% of a typical barrier) in 24, and that much higher in 11. Only 10 of the lower ones were converged saddles that lead to the products, and those were at most 0.5 eV lower.", "As a test of the program alone, VASP made r²SCAN+rVV10 single points on the same structures for 1099 steps of smaller fragments without spin. Its barriers differed from our DFT code's by a mean 0.004 eV (0.6% of their mean size), and by at most 0.03."], "outcome": "The top is a saddle that was converged on DFT's forces, with a negative curvature along its mode. DFT relaxations from its two sides gave the structures before and after it. Those could stop at 0.05 eV/Å, so either may be a shelf and no true minimum.", "top_above_the_reactants_eV": {"rev-vdW-DF2": 0.77, "r²SCAN+rVV10": 0.82, "optB88-vdW": 0.82, "RPBE": 0.75, "range": "0.07 eV, 9% of their mean size (0.05 eV without RPBE)"}, "reaction_energy_eV": {"rev-vdW-DF2": 0.14, "r²SCAN+rVV10": 0.14, "optB88-vdW": 0.15, "RPBE": 0.05, "range": "0.10 eV, 83% of their mean size (0.01 eV without RPBE)", "signs": "agree"}, "rates": {"about": "By transition-state theory, at kT/h over the highest in free energy of the top and the two sides, with no tunnelling, diffusion or count of equivalent paths. Where two fragments meet, a constant is per site, and is to be multiplied by both coverages. The adsorbate's atoms vibrate harmonically on a rigid slab, with imaginary modes and those under 50 cm⁻¹ raised to that, which understates the entropy of what is loosely bound.", "°C": [200, 300, 400], "forward": {"rev-vdW-DF2_zero_point_change_to_the_top_eV": -0.18, "rev-vdW-DF2_prefactor_over_the_top_at_300_°C_per_s": "1.3e+13", "log10_rate_constant_per_s": {"rev-vdW-DF2": [6.7, 7.9, 8.7], "r²SCAN+rVV10": [6.2, 7.4, 8.4], "optB88-vdW": [6.2, 7.5, 8.4], "RPBE": [6.9, 8.1, 8.9], "range": [0.7, 0.7, 0.5], "range_without_RPBE": [0.5, 0.5, 0.3]}}, "backward": {"rev-vdW-DF2_zero_point_change_to_the_top_eV": -0.04, "rev-vdW-DF2_prefactor_over_the_top_at_300_°C_per_s": "4.1e+12", "log10_rate_constant_per_s": {"rev-vdW-DF2": [6.3, 7.4, 8.2], "r²SCAN+rVV10": [5.7, 6.9, 7.8], "optB88-vdW": [5.9, 7.1, 7.9], "RPBE": [5.6, 6.8, 7.7], "range": [0.7, 0.6, 0.5], "range_without_RPBE": [0.6, 0.5, 0.4]}}}, "in_rev-vdW-DF2": {"apart": {"CH2NHC*": "C to 3 Ir; N to 1 Ir; C to 1 Ir", "CHNHC*": "C to 3 Ir; C to 1 Ir", "H*": "H to 1 Ir"}, "along_the_path": {"before": {"eV_against_the_top_on_the_structures_mesh": -0.68, "parting_C4–H6_Å": 1.1, "bonded": "C to 3 Ir; C to 1 Ir"}, "top": {"eV_against_the_top_on_the_structures_mesh": 0.0, "parting_C4–H6_Å": 1.52, "bonded": "C to 3 Ir; C to 1 Ir; H to 1 Ir"}, "after": {"eV_against_the_top_on_the_structures_mesh": -0.6, "parting_C4–H6_Å": 2.94, "bonded": "C to 3 Ir; C to 1 Ir; H to 1 Ir"}}, "at_the_top": {"bonds_to_the_slab_Å": {"C1–Ir(s)": [1.98, 1.99, 2.12], "C4–Ir(s)": [2.04], "H6–Ir(s)": [1.74]}, "own_bonds_Å": {"C1–N2": 1.41, "N2–H3": 1.02, "N2–C4": 1.37, "C4–H5": 1.09}, "bader_charge_e": -0.28, "bader_charges_e": {"C1": 0.02, "N2": -1.08, "H3": 0.41, "C4": 0.33, "H5": 0.1, "H6": -0.06}, "work_function_eV": {"clean": 5.75, "with_it": 4.74}, "d_band_centre_of_the_bonded_atoms_when_clean_eV": -2.13, "largest_move_of_a_slab_atom_Å": 0.2, "wavenumbers_cm-1": "869i 179 241 332 423 468 483 571 704 771 909 1077 1088 1231 1329 1481 3058 3374", "structure_Å": "C1 0.00 0.00 1.25; N2 0.28 0.59 2.50; H3 0.59 0.08 3.33; C4 0.65 1.84 2.09; H5 0.77 2.66 2.82; H6 2.12 1.77 1.72; Ir(s) -1.46 -0.67 0.10; Ir(s) 1.40 -0.72 0.03; Ir(s) -0.05 1.82 0.17; Ir(s) 2.71 1.75 0.08"}}, "run_times": ["a search for a fragment's poses with the learned potential PET-MAD (102 atoms): 518 s on 16 vCPUs (AMD EPYC).", "a search for a step's saddles with the learned potential PET-MAD (102 atoms): 1,140 s on 16 vCPUs (AMD EPYC).", "rev-vdW-DF2 search for a saddle and its ends in our DFT code, with the learned potential PET-MAD choosing the steps (102 atoms): 2,139 s on 16 vCPUs (Intel Xeon).", "rev-vdW-DF2 relaxation of a slab in our DFT code (96 atoms): 58 s on 16 vCPUs (AMD EPYC).", "rev-vdW-DF2 single point on a slab in our DFT code, with a search for lower electronic states, 3 runs (96 to 102 atoms): 30 to 562 s each on 16 vCPUs (AMD EPYC).", "r²SCAN+rVV10 single point on a slab in our DFT code, with a search for lower electronic states, 2 runs (96 to 102 atoms): 206 to 341 s each on 16 vCPUs (AMD EPYC, Intel Xeon).", "optB88-vdW single point on a slab in our DFT code, with a search for lower electronic states, 2 runs (96 to 102 atoms): 52 to 88 s each on 16 vCPUs (AMD EPYC).", "RPBE single point on a slab in our DFT code, with a search for lower electronic states, 2 runs (96 to 102 atoms): 39 to 104 s each on 16 vCPUs (AMD EPYC, Intel Xeon).", "searches for saddles and their ends with a learned potential, and not DFT (102 atoms): 6 s on one shared H100.", "rev-vdW-DF2 force constants of an adsorbate by finite differences in our DFT code (102 atoms): 987 s on 16 vCPUs (AMD EPYC)."]}